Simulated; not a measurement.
{"material": "amorphous SiO₂/largely crystalline HfO₂ with an oxide layer of 50% Mg and 50% Rb", "family": "dipole layers between amorphous silica and largely crystalline hafnia", "design": {"dopant": "Rb", "codopant": "Mg", "share": 50}, "added_cations_1e14_per_cm2": {"Mg": 3.63, "Rb": 3.63}, "method": "Learned potentials made this structure. NEP89 quenched the two films, and PET-MAD relaxed them, and then, with every mass set to 25 u, melted the middle of the stack at 5000 K, held it at 3200 K for 4.5 ps, cooled it to 1400 K in 9 ps and then to 100 K, and relaxed it. r²SCAN at 500 eV (PAW, Γ point, dipole correction) then relaxed it for up to 12 steps, towards 0.12 eV/Å. Atoms tagged 0 stayed where the potentials put them, and those tagged 2 moved as one body. The undoped stacks' and crystalline oxides' values were calculated beforehand in the DFT code, with the same PAW files. A threshold shift is the vacuum step of a blank, which is the same stack with a layer of HfO₂, less this stack's.", "check_against_measurements": "This method missed its check: for six elements, differences between mean shifts were 0.32 V off, where 0.25 was allowed and predicting no change gives 0.44. That supports a large change's direction, and not its size. The other quantities are unchecked. No measured shift was compared for Rb.", "limits": "There is no silicon channel, gate metal or fixed charge, and the layer was put at the interface by hand. The potentials have no explicit long-range electrostatics. PET-MAD's energies favour large dipoles more than r²SCAN's do, so it probably exaggerates differences between layers. The slab's free faces can set its gap. The melt's height is fixed by an assumed volume for each oxide, which the added thickness mostly repeats.", "note": "This is one small glass. Its step scatters from glass to glass by 0.6 to 1.2 V, depending on the layer, so only the mean of many is a prediction. A state's shares are as the DFT code divides it among the atoms, and another division would give other shares.", "zero_of_the_shifts": "The blank only adds HfO₂ to HfO₂, which should shift nothing, yet its vacuum step lies 0.26 ± 0.05 V from that of the stack with no layer, for an unknown cause. So the zero of these shifts is unsure by about that much, and those from the blank were mostly more negative than the measured ones.", "threshold_shift_of_all_cells_V": {"mean": -1.329, "standard_error": 0.092, "cells": 126, "mean_from_the_stack_with_no_layer": -1.071}, "r2SCAN": {"vacuum_step_hafnia_less_silica_eV": 2.036, "slab_gap_eV": 2.393, "highest_filled_state_shares": {"O": 0.93, "Si": 0.0, "Hf": 0.07, "Rb": 0.0, "Mg": 0.0}, "lowest_empty_state_shares": {"O": 0.69, "Si": 0.28, "Hf": 0.0, "Rb": 0.03, "Mg": 0.01}, "threshold_shift_V": -2.49, "largest_force_left_eV_per_angstrom": 0.057, "dopants": {"Mg": {"effective_coordination_number": 3.68, "oxygen_bond_angstrom": 2.001, "share_of_its_oxygens_on_Si": 0.69, "share_of_its_oxygens_on_Hf": 0.46}, "Rb": {"effective_coordination_number": 5.81, "oxygen_bond_angstrom": 2.991, "share_of_its_oxygens_on_Si": 0.71, "share_of_its_oxygens_on_Hf": 0.43}}, "Si_O_Si_bridges": 42, "oxygens_on_one_Si": 12, "O_O_bonds": 0}, "structure_from_the_learned_potentials": {"cell_angstrom": [10.5, 10.5, 29.0], "elements": "O O Si Si Si O O O Si O O Si O O Si O Si O Si Si O O O O O Si O Si O O O O Si O Si Si O O Si O O O O Si O O O O O O Si O O Si O O O O O O Si O Si O Si Si O O O Si Si O O O O O O O Hf O O Hf O Hf O Hf Hf O Hf O Hf Hf O O Hf O O O Hf O O O O O O Hf O O Hf O O Hf O O Hf O Hf O Hf O Hf Hf Hf O Hf O Hf O O O Hf O O O O O O O O O Hf O O Hf Rb O O O Rb O Rb Mg Mg Mg Rb O O Mg", "tags": "11100011100110011011101000011110000000100010011110101111001111101011100022111121112122111221121122212221122111211111211112212211121212112211111211111111111111", "positions_angstrom": [[5.752, 6.757, 10.535], [9.675, 0.145, 10.909], [1.572, 7.082, 11.053], [5.177, 0.056, 6.946], [10.236, 8.836, 7.331], [8.065, 0.122, 8.645], [1.347, 6.191, 12.382], [9.467, 6.738, 14.32], [6.855, 9.531, 11.592], [1.141, 4.42, 7.725], [4.697, 5.555, 5.765], [1.206, 4.679, 13.122], [0.426, 10.01, 13.174], [2.021, 5.082, 5.36], [1.091, 3.98, 6.159], [3.161, 7.58, 11.047], [4.675, 7.331, 11.608], [6.965, 6.523, 6.908], [8.945, 9.817, 9.72], [5.821, 3.898, 9.561], [1.194, 6.43, 9.584], [5.476, 10.496, 8.509], [8.127, 6.737, 9.299], [4.266, 1.364, 6.546], [8.49, 2.088, 6.916], [3.159, 6.142, 5.891], [2.283, 10.496, 5.575], [5.562, 0.992, 9.75], [3.04, 4.831, 9.621], [1.733, 0.015, 10.662], [2.052, 2.582, 10.193], [9.384, 10.019, 6.536], [2.674, 8.983, 6.089], [4.204, 9.258, 6.666], [2.622, 1.268, 6.559], [8.585, 3.684, 6.572], [8.774, 4.814, 7.752], [2.877, 6.382, 7.478], [2.475, 1.089, 9.731], [6.706, 0.15, 6.339], [2.934, 7.616, 5.207], [1.292, 8.655, 6.92], [10.156, 5.744, 16.822], [8.154, 0.487, 7.067], [1.854, 2.555, 5.98], [8.185, 6.512, 11.876], [6.234, 2.365, 9.198], [5.412, 8.785, 12.027], [4.702, 3.608, 10.748], [9.471, 7.399, 7.139], [3.07, 3.723, 10.797], [7.084, 4.106, 5.981], [7.09, 4.588, 10.313], [0.537, 9.95, 11.617], [6.41, 0.493, 11.04], [4.592, 6.365, 12.89], [10.009, 3.853, 5.726], [5.543, 4.683, 8.129], [9.495, 8.34, 16.416], [0.484, 8.3, 11.304], [7.308, 6.202, 10.587], [6.719, 4.794, 13.617], [9.262, 6.796, 15.943], [2.164, 1.002, 8.118], [5.679, 5.902, 14.079], [2.068, 5.464, 8.541], [1.55, 4.628, 14.678], [4.016, 1.047, 10.192], [7.72, 9.417, 12.927], [8.352, 6.4, 7.771], [6.032, 5.204, 6.655], [10.206, 9.215, 8.912], [9.373, 3.456, 22.149], [1.867, 10.316, 21.53], [6.887, 8.502, 17.489], [6.334, 7.339, 14.548], [2.396, 0.092, 18.378], [7.809, 4.451, 20.209], [3.31, 8.717, 21.978], [10.034, 0.351, 18.134], [7.416, 1.599, 20.035], [8.833, 9.118, 18.195], [9.952, 8.8, 23.793], [6.088, 3.495, 21.016], [1.898, 1.722, 23.455], [3.079, 1.68, 21.792], [5.897, 10.334, 16.89], [4.918, 5.68, 20.762], [5.888, 6.95, 16.623], [4.127, 3.498, 21.944], [8.685, 1.537, 21.944], [0.765, 0.24, 19.724], [0.068, 8.801, 19.472], [6.809, 4.873, 22.689], [5.979, 0.078, 20.868], [2.62, 3.761, 17.967], [9.764, 7.15, 21.907], [7.211, 7.863, 23.72], [5.935, 6.737, 22.768], [2.842, 8.317, 20.084], [9.878, 10.292, 21.653], [1.503, 3.672, 21.655], [1.979, 8.768, 23.608], [6.805, 2.294, 22.317], [7.62, 9.302, 20.036], [0.624, 7.043, 23.368], [1.721, 6.932, 21.67], [10.097, 1.974, 20.175], [6.448, 7.678, 19.56], [2.438, 5.305, 19.924], [1.89, 5.147, 23.678], [3.717, 2.041, 18.554], [10.472, 3.229, 17.912], [7.718, 0.406, 17.515], [8.692, 1.942, 18.498], [1.938, 7.379, 17.883], [8.718, 5.36, 21.909], [6.244, 0.196, 15.024], [0.978, 3.666, 19.565], [2.497, 3.96, 12.271], [1.053, 7.082, 19.645], [3.022, 5.293, 21.969], [0.51, 3.505, 23.349], [4.595, 7.148, 18.327], [8.38, 8.66, 22.315], [9.894, 1.54, 23.636], [3.357, 8.828, 18.172], [10.303, 5.364, 19.752], [4.703, 1.585, 20.286], [7.378, 10.453, 22.312], [4.211, 5.245, 18.906], [9.914, 5.331, 23.689], [7.383, 6.986, 21.302], [5.395, 8.508, 21.531], [7.88, 3.423, 17.525], [5.161, 9.629, 19.076], [3.94, 6.883, 23.03], [4.306, 0.141, 22.216], [5.111, 3.531, 18.97], [8.468, 7.188, 18.906], [8.437, 5.192, 18.288], [2.145, 1.95, 19.965], [10.221, 4.149, 12.76], [0.686, 10.39, 23.242], [4.864, 2.749, 14.66], [4.888, 5.537, 15.469], [4.59, 1.313, 17.003], [7.809, 6.162, 16.352], [9.603, 3.09, 10.229], [6.398, 5.8, 18.348], [9.063, 0.838, 14.853], [1.014, 4.338, 16.542], [6.09, 9.122, 14.071], [8.613, 5.188, 13.321], [1.785, 7.903, 14.982], [7.805, 8.9, 10.435], [4.514, 8.765, 16.37], [9.184, 8.002, 12.842]]}, "structure_after_r2SCAN": {"cell_angstrom": [10.5, 10.5, 29.0], "elements": "O O Si Si Si O O O Si O O Si O O Si O Si O Si Si O O O O O Si O Si O O O O Si O Si Si O O Si O O O O Si O O O O O O Si O O Si O O O O O O Si O Si O Si Si O O O Si Si O O O O O O O Hf O O Hf O Hf O Hf Hf O Hf O Hf Hf O O Hf O O O Hf O O O O O O Hf O O Hf O O Hf O O Hf O Hf O Hf O Hf Hf Hf O Hf O Hf O O O Hf O O O O O O O O O Hf O O Hf Rb O O O Rb O Rb Mg Mg Mg Rb O O Mg", "tags": "11100011100110011011101000011110000000100010011110101111001111101011100022111121112122111221121122212221122111211111211112212211121212112211111211111111111111", "positions_angstrom": [[5.825, 6.801, 10.601], [9.726, 0.205, 10.836], [1.658, 7.134, 10.983], [5.177, 0.056, 6.946], [10.236, 8.836, 7.331], [8.065, 0.122, 8.645], [1.443, 6.265, 12.311], [9.713, 7.02, 14.298], [6.845, 9.651, 11.625], [1.141, 4.42, 7.725], [4.697, 5.555, 5.765], [1.295, 4.811, 13.125], [0.246, 9.898, 13.096], [2.021, 5.082, 5.36], [1.091, 3.98, 6.159], [3.247, 7.598, 10.944], [4.729, 7.443, 11.61], [6.965, 6.523, 6.908], [8.947, 9.829, 9.725], [5.874, 3.948, 9.579], [1.202, 6.425, 9.556], [5.476, 10.496, 8.509], [8.134, 6.786, 9.286], [4.266, 1.364, 6.546], [8.49, 2.088, 6.916], [3.159, 6.142, 5.891], [2.283, 10.496, 5.575], [5.593, 1.043, 9.719], [3.102, 4.875, 9.583], [1.785, 0.168, 10.755], [2.094, 2.677, 10.125], [9.384, 10.019, 6.536], [2.674, 8.983, 6.089], [4.204, 9.258, 6.666], [2.622, 1.268, 6.559], [8.585, 3.684, 6.572], [8.774, 4.814, 7.752], [2.877, 6.382, 7.478], [2.499, 1.167, 9.73], [6.706, 0.15, 6.339], [2.934, 7.616, 5.207], [1.292, 8.655, 6.92], [10.5, 6.218, 16.789], [8.154, 0.487, 7.067], [1.854, 2.555, 5.98], [8.311, 6.641, 11.876], [6.255, 2.418, 9.158], [5.377, 8.939, 11.935], [4.75, 3.668, 10.757], [9.471, 7.399, 7.139], [3.117, 3.789, 10.782], [7.084, 4.106, 5.981], [7.143, 4.649, 10.317], [0.555, 9.969, 11.557], [6.451, 0.606, 11.008], [4.622, 6.593, 12.973], [10.009, 3.853, 5.726], [5.543, 4.683, 8.129], [9.764, 8.788, 16.307], [0.65, 8.387, 11.13], [7.384, 6.274, 10.64], [6.799, 5.084, 13.649], [9.564, 7.222, 15.915], [2.164, 1.002, 8.118], [5.792, 6.219, 14.13], [2.068, 5.464, 8.541], [1.755, 4.836, 14.644], [4.047, 1.129, 10.145], [7.664, 9.641, 12.97], [8.352, 6.4, 7.771], [6.032, 5.204, 6.655], [10.206, 9.215, 8.912], [9.679, 3.983, 22.071], [2.173, 10.843, 21.452], [7.194, 8.996, 17.385], [6.514, 7.658, 14.444], [2.696, 0.609, 18.312], [8.112, 4.952, 20.135], [3.616, 9.244, 21.901], [10.343, 0.842, 18.062], [7.71, 2.07, 19.943], [9.145, 9.594, 18.129], [10.257, 9.327, 23.716], [6.367, 4.049, 20.96], [2.204, 2.248, 23.377], [3.384, 2.207, 21.714], [6.214, 10.854, 16.866], [5.208, 6.232, 20.674], [6.213, 7.415, 16.592], [4.433, 4.025, 21.867], [8.99, 2.064, 21.866], [1.052, 0.754, 19.67], [0.372, 9.298, 19.396], [7.114, 5.4, 22.612], [6.288, 0.617, 20.802], [2.884, 4.262, 17.879], [10.07, 7.677, 21.83], [7.516, 8.39, 23.642], [6.241, 7.264, 22.691], [3.152, 8.847, 19.985], [10.184, 10.818, 21.576], [1.808, 4.199, 21.578], [2.284, 9.295, 23.531], [7.085, 2.81, 22.204], [7.917, 9.815, 19.931], [0.93, 7.57, 23.291], [2.027, 7.459, 21.592], [10.384, 2.476, 20.115], [6.732, 8.196, 19.506], [2.732, 5.821, 19.839], [2.196, 5.674, 23.6], [3.996, 2.562, 18.493], [10.737, 3.706, 17.889], [8.045, 0.906, 17.406], [8.985, 2.436, 18.428], [2.258, 7.882, 17.799], [9.023, 5.887, 21.832], [6.5, 0.671, 14.971], [1.264, 4.182, 19.529], [2.515, 4.004, 12.242], [1.368, 7.59, 19.58], [3.327, 5.82, 21.892], [0.816, 4.032, 23.272], [4.906, 7.689, 18.235], [8.686, 9.186, 22.237], [10.199, 2.067, 23.559], [3.646, 9.351, 18.09], [10.591, 5.882, 19.709], [4.987, 2.095, 20.198], [7.683, 10.98, 22.235], [4.498, 5.78, 18.814], [10.22, 5.858, 23.612], [7.684, 7.508, 21.22], [5.7, 9.035, 21.454], [8.18, 3.924, 17.453], [5.46, 10.148, 18.945], [4.245, 7.41, 22.952], [4.611, 0.668, 22.139], [5.375, 4.066, 18.921], [8.763, 7.683, 18.818], [8.73, 5.671, 18.273], [2.431, 2.471, 19.889], [10.287, 4.295, 12.878], [0.991, 10.917, 23.165], [4.958, 3.08, 14.574], [5.053, 5.961, 15.564], [4.872, 1.803, 16.954], [8.106, 6.603, 16.309], [9.608, 3.156, 10.475], [6.686, 6.307, 18.311], [9.316, 1.123, 14.841], [1.283, 4.718, 16.539], [6.036, 9.496, 14.283], [8.73, 5.471, 13.446], [2.247, 7.765, 14.969], [7.807, 8.969, 10.489], [4.864, 9.238, 16.165], [9.21, 8.374, 13.03]]}, "run_times": ["melt and quench of 2 cells with the learned potential PET-MAD, 64 runs (158 atoms): 4,064 to 5,571 s each on 4 vCPUs (AMD EPYC).", "r²SCAN relaxation, 126 runs (158 atoms): 115 to 1,168 s each on 16 vCPUs (AMD EPYC, Intel Xeon).", "HSE06 single point, 4 runs (158 atoms): 514 to 966 s each on 16 vCPUs (AMD EPYC, Intel Xeon)."]}